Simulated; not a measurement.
{"formula": "Ca2MgPt2Al3", "space_group": "Cm", "property": "Bader charges", "method": {"name": "r²SCAN, with Bader's analysis of the density", "program": "our DFT code", "known_error": "In our tests on over 100 crystals, our DFT code's and VASP's mean charges of an element differed by 0.01 e in the median, and by about 0.3 e at most, in perchlorates, where our DFT code's match a calculation with all the electrons."}, "notes": ["Sites are numbered by element in the order of the structure's list, and are given only where an element's atoms differ by 0.05 e or more.", "A Bader charge is not an oxidation state: in a salt it's usually smaller, and in an alloy it also counts how the atoms share the space.", "Our own script averages the atoms' charges, and gives any maximum of the density on a bond between two like atoms of a non-metal or metalloid to those atoms.", "Electrons between the atoms, as in an electride, count as an atom's unless the density has a maximum there.", "The values leave out spin–orbit coupling."], "values": {"mean_charges_e": {"Ca": 1.37, "Mg": 1.37, "Pt": -3.68, "Al": 1.08}, "charges_of_unlike_sites_e": {"Pt1": -3.76, "Pt2": -3.61, "Al1": 1.16, "Al2": 1.25, "Al3": 0.83}, "mean_basin_volumes_Å3": {"Ca": 14.4, "Mg": 8.8, "Pt": 40.3, "Al": 15.4}}, "structure": {"cell": {"a": 10.479, "b": 4.248, "c": 7.394, "beta": 89.81}, "sites": [["Ca", "2a", 0, 0, 0], ["Ca", "2a", 0.117, 0, 0.5163], ["Mg", "2a", 0.4027, 0, 0.3184], ["Pt", "2a", 0.2722, 0, 0.0086], ["Pt", "2a", 0.8353, 0, 0.5256], ["Al", "2a", 0.389, 0, 0.7083], ["Al", "2a", 0.7215, 0, 0.8278], ["Al", "2a", 0.7265, 0, 0.2072]], "relaxed_in": "r²SCAN", "starting_structure": "a calculated one from the Open Quantum Materials Database"}, "ground_state": {"method": "r²SCAN", "program": "our DFT code", "energy_above_hull_meV_per_atom": 7, "magnetic_order": "none"}, "run_times": {"this_property": ["Our DFT code, r²SCAN single point with Bader charges (8 atoms, 540 k-points): 13 s on 16 vCPUs (AMD EPYC)."]}}